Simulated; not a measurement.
{"subject": "A step of wet etching: the Al–N bond of [Al(OH)₃–NH₂]⁻, attacked in water by H₃PO₄, with 3 further water molecules", "context": "The cluster is a free molecule that stands for one site of AlN in an alkali, with no lattice to hold it. A metal starts with at most four neighbours here, fewer than it has in many solids, and so may react far more easily than its film. Its levels include its uptake of water, which is taken to be fast, so they aren't like for like with a nonmetal's. It can take up only the case's own few waters, which it shares with any second metal, so it may still have too few. The etchant is met in hot phosphoric acid. Clusters and etchants are crossed systematically, so this needn't be a workable etch, and one step's rate isn't a film's etch rate.", "cluster_smiles": "[OH][Al-:1]([OH])([OH])[NH2:2]", "etchant_smiles": "[OH:3]P(O)(O)=O", "numbered_atoms": "1 is the centre, 2 leaves it, and 3 or an atom like it attacks. Protons on N, O, S and halogens are free to move, so the names are of the starting forms.", "total_charge": -1, "method": {"search": "A learned potential (OrbMol-v2), with a correction for the solvent that we fitted to DFT, searched at random for the complexes, intermediates and saddles, with protons passing directly or by way of the other molecules. It kept only paths on which the named etchant breaks the named bond, though a water may bind the centre too, and which leave the cluster's other bonds whole. So an attack by another of the molecules, on another bond or on a capping group may be faster. Most of that search ran on a quicker network that we taught to copy the potential, which then refined the lowest. A second search tried more of the waters on each metal, and other ways of sharing them and their protons, at the minima and saddles of the likelier paths, and a third did so again at those that then seemed to decide the barrier. DFT converged those that seemed clearly lower, and ωB97M-V chose among them. B3LYP-D4 binds each of a metal's ligands about 10 kJ/mol more weakly than ωB97M-V. That, and its liking for H₃O⁺, were then allowed for in choosing those forms, the paths and the side wells. All structures are closed shells, so no path by way of radicals, or of the solid's own electrons and holes, was searched.", "structures_and_vibrations": "B3LYP-D4 in PySCF, in a C-PCM continuum of water with SMD's radii (but at least 2 Å for metals), then converged the lowest candidates, followed each saddle downhill to both its ends by relaxations in short steps, and gave the vibrations, by differences of its forces. Its basis is def2-SVP on H to F, and def2-TZVP on heavier atoms without the main groups' f functions, with diffuse functions on N, chalcogens and halogens. Every structure, vibration and energy here is from DFT or beyond. ", "energies": "Final energies are single points by PySCF, in the def2-TZVPD basis with density fitting, in SMD's continuum of water at 25 °C, with SMD18's radii for Br and I and at least 2 Å for each metal. Elements past Kr have def2's scalar-relativistic core potentials, and there is no other relativity, no spin–orbit coupling and no counterpoise correction. The second continuum is C-PCM, with 1.2 times the van der Waals radii (1.32 Å for H, and at least 2.4 Å for metals) and no surface tensions. The values in a vacuum are on the same structures. There most ions with two or more negative charges don't bind their last electrons, which only the basis holds in. CCSD(T) is a composite estimate of its basis limit in a vacuum, with ωB97M-V's solvation energy added: Hartree–Fock in quadruple zeta, MP2's correlation extrapolated from triple and quadruple zeta (both by PySCF), and Psi4's DLPNO-CCSD(T) less its local MP2 in triple zeta, with its normal cut-offs, but for a tight one on pairs and looser ones on triples. The bases are jun-cc-pV(n+d)Z for H, B to F and Al to Cl, cc-pwCVnZ for the d block, and aug-cc-pwCVnZ less its highest diffuse shell for the heavier p block, with core potentials from Cu on. The d block's outer cores and the heavier p block's d shells are correlated, and other cores are frozen. On 14 small reactions of ours, the local approximation was 0.014 eV (0.6% of their mean size) from canonical CCSD(T) on average, and at most 0.04 eV (3%), and bound every complex a little too weakly.", "charges_and_bond_orders": "Charges, Wiberg's bond orders (both in intrinsic atomic orbitals) and frontier levels are ωB97M-V's in SMD. Atoms are numbered by their lines in that point's own structure, and angles are in degrees.", "free_energies": "A free energy adds to each method's energy the zero-point and thermal terms of a rigid rotor and harmonic oscillator, with Grimme's free-rotor entropy for soft modes, at 1 mol/L. Each state is the lowest arrangement that was found for it, with no symmetry number or entropy of conformers, so values are for one bond. Changes of conformer and of hydrogen bonds, the moves of protons away from an intermediate's centre or within the reactants' and products' complexes, and a metal's uptake of water are all taken to be fast.", "barriers_and_rates": "The barrier is the largest rise in free energy along the path, from the separate reactants, their complex, or any intermediate that is reached before that rise's top. B3LYP-D4, with estimated thermal terms, judges which minima off the path are so reached. But where such a minimum seemed deep enough to raise the barrier, and its way in lay within about 30 kJ/mol of that top, ωB97M-V at 25 °C settles it for all methods. Every method's barrier is along the path that is lowest by ωB97M-V, which needn't be its own lowest. Rates are Eyring's, with no tunnelling or recrossing. The continuum is that of pure water at 25 °C at every temperature, which is a rough stand-in for a hot or concentrated bath, and its own entropy is counted in the energy. Bringing molecules together costs a gas's entropy here, so a barrier from the separate reactants probably grows too fast with temperature, by roughly 15 kJ/mol in 100 K, and these rates give no reliable activation energy."}, "known_errors": "These calculations missed their check against measurements, in every method. On 31 measured rates of molecules in water, ωB97M-V's barriers are 13 kJ/mol (17%) off on average, which is over a hundredfold in rate. It orders 49 of 53 clearly different pairs of molecules' rates rightly, but its differences are about as far off as the measured ones are large. Against 19 etch rates of Si, Ge and their compounds, each taken as one site's barrier, it's 27 kJ/mol (30%) off, and orders only 16 of 21 clear pairs rightly, so it doesn't predict selectivities. Its 22 activation energies are 30 kJ/mol (51%) too low on average. No molecule tested an oxidation, fluoride's attack on Si, or any bond of Si or Ge but Si–O, and nothing tested HfO₂, ZrO₂, a low-k film or any III–V compound but AlN. For metals, ωB97M-V's barriers are 15 kJ/mol (29%) too low on average for eight exchanges on dissolved Al and Ga. Against nine etch rates of metals' oxides they are 44 (54%) too low, and order only 8 of 14 clear pairs rightly. In our own tests, three new searches in place of the one, with an earlier and less thorough way of following them up, moved 102 barriers by 4 kJ/mol (6%) on average, 13 of them by over 10, and by at most 26. Converging and vibrating the structures again in a triple-zeta basis on every atom moved 21 smaller cases' barriers by 1.2 kJ/mol (1.4%) on average, and by at most 4. The forces leave out the grid's response. Adding it, on a finer grid, moved 34 structures' free energies by 0.3 kJ/mol on average (0.4% of a typical barrier), and by at most 3.", "separate_reactants": {"about": "The zero of every level is the cluster alone at 1 mol/L, and the etchant together with its waters at 1 mol/L, each in the continuum. Its metal has taken up no more water there, so the other levels include any that it then binds.", "cluster": {"centre": "Al2", "centre's_charge": 1.45, "centre's_neighbours": [{"atoms": "Al2–N1", "group": "NH₂, which leaves", "length_ang": 1.832, "bond_order": 0.68, "charge": -1.14, "hydrogen_bonds_accepted": 0}, {"atoms": "Al2–O3", "group": "OH", "length_ang": 1.779, "bond_order": 0.58, "charge": -1.02, "hydrogen_bonds_accepted": 0, "angle_from_the_leaving_atom": 110}, {"atoms": "Al2–O4", "group": "OH", "length_ang": 1.782, "bond_order": 0.59, "charge": -1.02, "hydrogen_bonds_accepted": 0, "angle_from_the_leaving_atom": 108}, {"atoms": "Al2–O5", "group": "OH", "length_ang": 1.781, "bond_order": 0.58, "charge": -1.02, "hydrogen_bonds_accepted": 0, "angle_from_the_leaving_atom": 118}], "highest_filled_eV": -8.78, "lowest_empty_eV": 0.698}, "etchant_with_its_waters": {"molecules": "H₃PO₄ + 3 H₂O", "highest_filled_eV": -11.023, "imaginary_modes_counted_as_real_per_cm": ["14i"]}}, "mechanism": "binding first: the metal takes a new group, beside its waters or in place of one, and the bond breaks afterwards", "lowest_path_found": [{"point": "the reactants' complex", "molecules": "AlH₈NO₄ + H₂PO₄⁻ + 2 H₂O", "free_energy_at_25_C_kJ_per_mol": {"ωB97M-V": -99.0, "PBE0-D3(BJ)": -102.1, "r²SCAN-D4": -111.8, "LC-ωPBE-D3(BJ)": -101.3, "ωB97M-V in C-PCM": -101.0}, "energy_without_thermal_terms_by_ωB97M-V_kJ_per_mol": -187.7, "centre": "Al2", "centre's_charge": 1.48, "centre's_neighbours": [{"atoms": "Al2–N5", "group": "NH₃, which leaves", "length_ang": 2.041, "bond_order": 0.35, "charge": -0.8, "hydrogen_bonds_accepted": 0}, {"atoms": "Al2–O1", "group": "OH", "length_ang": 1.77, "bond_order": 0.63, "charge": -0.99, "hydrogen_bonds_accepted": 0, "angle_from_the_leaving_atom": 90}, {"atoms": "Al2–O4", "group": "OH", "length_ang": 1.814, "bond_order": 0.51, "charge": -0.89, "hydrogen_bonds_accepted": 2, "angle_from_the_leaving_atom": 92}, {"atoms": "Al2–O12", "group": "OH", "length_ang": 1.8, "bond_order": 0.53, "charge": -0.94, "hydrogen_bonds_accepted": 1, "angle_from_the_leaving_atom": 90}, {"atoms": "Al2–O13", "group": "OH₂", "length_ang": 2.012, "bond_order": 0.33, "charge": -0.73, "hydrogen_bonds_accepted": 0, "angle_from_the_leaving_atom": 177}]}, {"point": "saddle 1", "what": "Between the two ends of its descents, Al2–O9 forms.", "unstable_mode_per_cm": "87i", "that_mode_mostly_changes": ["Al2–O9"], "free_energy_at_25_C_kJ_per_mol": {"ωB97M-V": -82.1, "PBE0-D3(BJ)": -86.9, "r²SCAN-D4": -92.5, "LC-ωPBE-D3(BJ)": -85.0, "ωB97M-V in C-PCM": -87.1}, "energy_without_thermal_terms_by_ωB97M-V_kJ_per_mol": -164.1, "centre": "Al2", "centre's_charge": 1.52, "centre's_neighbours": [{"atoms": "Al2–N5", "group": "NH₃, which leaves", "length_ang": 1.968, "bond_order": 0.4, "charge": -0.81, "hydrogen_bonds_accepted": 0}, {"atoms": "Al2–O1", "group": "OH", "length_ang": 1.772, "bond_order": 0.56, "charge": -0.9, "hydrogen_bonds_accepted": 2, "angle_from_the_leaving_atom": 102}, {"atoms": "Al2–O3", "group": "OH", "length_ang": 1.75, "bond_order": 0.62, "charge": -0.95, "hydrogen_bonds_accepted": 1, "angle_from_the_leaving_atom": 97}, {"atoms": "Al2–O4", "group": "OH", "length_ang": 1.763, "bond_order": 0.59, "charge": -0.93, "hydrogen_bonds_accepted": 1, "angle_from_the_leaving_atom": 104}, {"atoms": "Al2–O9", "group": "O(P)", "length_ang": 2.765, "bond_order": 0.13, "charge": -1.04, "hydrogen_bonds_accepted": 1, "angle_from_the_leaving_atom": 172}]}, {"point": "intermediate 1", "what": "an intermediate with the bond whole, and a new group other than water on the metal", "molecules": "AlH₈PNO₇⁻ + 3 H₂O", "free_energy_at_25_C_kJ_per_mol": {"ωB97M-V": -114.7, "PBE0-D3(BJ)": -118.3, "r²SCAN-D4": -126.3, "LC-ωPBE-D3(BJ)": -117.3, "ωB97M-V in C-PCM": -116.2}, "energy_without_thermal_terms_by_ωB97M-V_kJ_per_mol": -207.8, "centre": "Al2", "centre's_charge": 1.47, "centre's_neighbours": [{"atoms": "Al2–N5", "group": "NH₃, which leaves", "length_ang": 2.04, "bond_order": 0.34, "charge": -0.8, "hydrogen_bonds_accepted": 0}, {"atoms": "Al2–O1", "group": "OH₂", "length_ang": 2.011, "bond_order": 0.34, "charge": -0.74, "hydrogen_bonds_accepted": 0, "angle_from_the_leaving_atom": 177}, {"atoms": "Al2–O3", "group": "OH", "length_ang": 1.772, "bond_order": 0.62, "charge": -1.0, "hydrogen_bonds_accepted": 0, "angle_from_the_leaving_atom": 90}, {"atoms": "Al2–O4", "group": "OH", "length_ang": 1.794, "bond_order": 0.55, "charge": -0.94, "hydrogen_bonds_accepted": 1, "angle_from_the_leaving_atom": 89}, {"atoms": "Al2–O10", "group": "O(P)", "length_ang": 1.803, "bond_order": 0.51, "charge": -1.04, "hydrogen_bonds_accepted": 0, "angle_from_the_leaving_atom": 88}]}, {"point": "saddle 2", "what": "Between the two ends of its descents, Al2–N5 breaks.", "unstable_mode_per_cm": "110i", "that_mode_mostly_changes": ["Al2–N5"], "free_energy_at_25_C_kJ_per_mol": {"ωB97M-V": -92.7, "PBE0-D3(BJ)": -95.7, "r²SCAN-D4": -102.3, "LC-ωPBE-D3(BJ)": -92.0, "ωB97M-V in C-PCM": -104.9}, "energy_without_thermal_terms_by_ωB97M-V_kJ_per_mol": -165.8, "centre": "Al2", "centre's_charge": 1.48, "centre's_neighbours": [{"atoms": "Al2–N5", "group": "NH₃, which leaves", "length_ang": 3.109, "bond_order": 0.09, "charge": -0.85, "hydrogen_bonds_accepted": 0}, {"atoms": "Al2–O1", "group": "OH", "length_ang": 1.772, "bond_order": 0.56, "charge": -0.94, "hydrogen_bonds_accepted": 1, "angle_from_the_leaving_atom": 72}, {"atoms": "Al2–O3", "group": "OH", "length_ang": 1.751, "bond_order": 0.64, "charge": -0.99, "hydrogen_bonds_accepted": 0, "angle_from_the_leaving_atom": 79}, {"atoms": "Al2–O4", "group": "OH", "length_ang": 1.778, "bond_order": 0.54, "charge": -0.91, "hydrogen_bonds_accepted": 2, "angle_from_the_leaving_atom": 79}, {"atoms": "Al2–O10", "group": "O(P)", "length_ang": 1.784, "bond_order": 0.52, "charge": -1.0, "hydrogen_bonds_accepted": 0, "angle_from_the_leaving_atom": 176}]}, {"point": "the products' complex", "molecules": "AlH₄PO₇²⁻ + NH₄⁺ + 3 H₂O", "free_energy_at_25_C_kJ_per_mol": {"ωB97M-V": -134.1, "PBE0-D3(BJ)": -143.1, "r²SCAN-D4": -147.2, "LC-ωPBE-D3(BJ)": -139.0, "ωB97M-V in C-PCM": -140.7}, "energy_without_thermal_terms_by_ωB97M-V_kJ_per_mol": -212.7, "centre": "Al2", "centre's_charge": 1.52, "centre's_neighbours": [{"atoms": "Al2–N5", "group": "NH₄, which leaves", "length_ang": 3.755, "bond_order": 0, "charge": -0.62, "hydrogen_bonds_accepted": 0}, {"atoms": "Al2–O1", "group": "OH", "length_ang": 1.775, "bond_order": 0.54, "charge": -0.92, "hydrogen_bonds_accepted": 2}, {"atoms": "Al2–O3", "group": "OH", "length_ang": 1.754, "bond_order": 0.64, "charge": -0.99, "hydrogen_bonds_accepted": 0}, {"atoms": "Al2–O4", "group": "OH", "length_ang": 1.767, "bond_order": 0.59, "charge": -0.95, "hydrogen_bonds_accepted": 1}, {"atoms": "Al2–O10", "group": "O(P)", "length_ang": 1.763, "bond_order": 0.54, "charge": -1.03, "hydrogen_bonds_accepted": 0}]}], "barrier": {"at_25_C_kJ_per_mol": {"ωB97M-V": 22.0, "PBE0-D3(BJ)": 22.6, "r²SCAN-D4": 24.0, "LC-ωPBE-D3(BJ)": 25.3}, "range_over_the_methods_kJ_per_mol": 11.4, "that_range_as_percent_of_ωB97M-V's_barrier": 52, "by_ωB97M-V_it_runs": "from intermediate 1 to saddle 2", "its_parts_by_ωB97M-V_kJ_per_mol": {"energy_in_a_vacuum": 13.5, "the_continuum": 28.4, "zero_point_energy": -14.8, "thermal_enthalpy": 3.7, "minus_T_times_entropy": -8.9}, "the_same_rise_by_the_structures'_B3LYP-D4_kJ_per_mol": 21.5}, "rates": [{"celsius": 25, "barrier_by_ωB97M-V_kJ_per_mol": 22.0, "log10_of_the_rate_per_second_with_1_mol_per_L_of_etchant": {"ωB97M-V": 8.9, "PBE0-D3(BJ)": 8.8, "r²SCAN-D4": 8.6, "LC-ωPBE-D3(BJ)": 8.4, "ωB97M-V in C-PCM": 10.4}}, {"celsius": 80, "barrier_by_ωB97M-V_kJ_per_mol": 20.8, "log10_of_the_rate_per_second_with_1_mol_per_L_of_etchant": {"ωB97M-V": 9.8, "PBE0-D3(BJ)": 9.7, "r²SCAN-D4": 9.5, "LC-ωPBE-D3(BJ)": 9.3, "ωB97M-V in C-PCM": 10.8}}, {"celsius": 160, "barrier_by_ωB97M-V_kJ_per_mol": 19.2, "log10_of_the_rate_per_second_with_1_mol_per_L_of_etchant": {"ωB97M-V": 10.6, "PBE0-D3(BJ)": 10.6, "r²SCAN-D4": 10.4, "LC-ωPBE-D3(BJ)": 10.2, "ωB97M-V in C-PCM": 11.3}}], "net_reaction": {"about": "That bond's reaction with the neutral reagent, between separate molecules in the continuum with no explicit water, each at 1 mol/L but for water, which is pure. Against eight measured equilibria, ωB97M-V's net reactions are 28 kJ/mol (109%) too favourable for the four in which HF replaces a borate's OH, and 6 (47%) off on average for the rest.", "smiles": "O=P(O)(O)O + [NH2][Al-]([OH])([OH])[OH] >> N + O=P(O)(O)[O][Al-]([OH])([OH])[OH]", "free_energy_at_25_C_kJ_per_mol": {"ωB97M-V": -130.3, "PBE0-D3(BJ)": -133.7, "r²SCAN-D4": -135.8, "LC-ωPBE-D3(BJ)": -134.1, "CCSD(T)": -131.7, "ωB97M-V in C-PCM": -141.7}, "energy_without_thermal_terms_by_ωB97M-V_kJ_per_mol": -144.8}, "other_saddles_or_held_points": {"about": "These are the structures' own B3LYP-D4 energies, with no thermal terms, above the reactants' complex. None is on the paths above.", "list": [{"between": ["the reactants' complex", "an intermediate with the bond whole, and a new group other than water on the metal"], "is_a_saddle": true, "energy_kJ_per_mol": 34.5, "changing_bonds_ang": ["Al–O 2.60"]}, {"between": ["intermediate 1", "an intermediate with the bond whole, and a new group other than water on the metal"], "is_a_saddle": true, "energy_kJ_per_mol": 34.5, "changing_bonds_ang": ["O–H 1.23", "O–H 1.20"]}]}, "starts_in_the_search": 10255, "series": ["[M(OH)₃–NH₂]⁻, in which what changes is the element M", "[Al(OH)₃–NH₂]⁻ with each etchant"], "structures_ang": {"the separate cluster": ["N -0.769 0.861 0.921", "Al 0.223 -0.254 -0.141", "O -0.283 -1.943 0.098", "O 0.084 0.302 -1.828", "O 1.969 -0.392 0.179", "H -0.775 1.870 0.774", "H -0.891 0.688 1.918", "H -1.234 -2.110 0.071", "H -0.803 0.553 -2.120", "H 2.479 0.426 0.128"], "the reactants' complex": ["O -2.836 -0.324 -0.987", "Al -1.259 0.433 -0.715", "O 1.590 -2.364 2.407", "O 0.249 -0.416 -1.258", "N -1.424 1.439 -2.483", "O 3.440 1.521 1.959", "P 2.129 1.139 1.354", "O 1.411 2.463 0.812", "O 2.425 0.259 0.049", "O 1.144 0.381 2.233", "O 0.193 -2.824 -0.035", "O -1.069 2.003 0.144", "O -1.030 -0.503 1.051", "H -3.164 -0.895 -0.281", "H -0.226 -0.150 1.548", "H 0.477 -0.360 -2.197", "H -1.522 0.826 -3.298", "H -2.247 2.050 -2.482", "H -0.619 2.044 -2.670", "H 0.447 2.311 0.525", "H 1.591 -0.019 -0.452", "H -0.294 -3.503 -0.525", "H 1.138 -2.648 1.588", "H 0.269 -2.042 -0.641", "H -1.450 2.021 1.033", "H -0.844 -1.457 0.926", "H 1.482 -1.385 2.398"], "saddle 1": ["O 0.874 -1.020 0.400", "Al -0.557 -0.284 1.141", "O -0.835 1.432 0.936", "O -1.910 -1.413 1.091", "N -0.064 -0.225 3.046", "O -2.193 -2.281 -1.374", "P -1.188 -1.348 -2.208", "O 0.268 -1.997 -1.990", "O -1.175 0.012 -1.538", "O -1.533 -1.459 -3.655", "O 1.633 2.641 1.331", "O 0.597 1.833 -2.422", "O 2.562 0.891 -0.696", "H 1.379 -1.644 0.940", "H -1.115 1.671 0.041", "H -2.750 -1.116 1.468", "H 0.727 0.407 3.215", "H 0.207 -1.140 3.420", "H -2.170 -2.029 -0.397", "H 0.623 -1.712 -1.096", "H 0.712 2.298 1.247", "H 2.111 2.109 0.657", "H -0.834 0.112 3.633", "H 0.722 1.677 -3.370", "H -0.077 1.157 -2.137", "H 1.964 1.260 -1.387", "H 2.020 0.170 -0.297"], "intermediate 1": ["O 1.084 1.483 0.536", "Al -0.605 1.319 -0.542", "O -0.752 3.079 -0.693", "O -1.446 0.402 0.749", "N -2.261 1.090 -1.712", "O 2.179 -0.654 -3.160", "P 1.468 -0.671 -1.840", "O 2.355 -0.507 -0.603", "O 0.718 -2.096 -1.746", "O 0.331 0.397 -1.777", "O 1.112 0.495 3.067", "O -0.922 -2.175 0.383", "O 1.562 -1.811 1.670", "H 1.021 1.284 1.506", "H -0.053 3.586 -0.259", "H -1.071 0.470 1.638", "H -2.500 0.103 -1.844", "H -3.091 1.540 -1.318", "H 1.712 0.782 0.183", "H -2.132 1.483 -2.648", "H 0.095 -2.168 -0.970", "H 0.295 0.424 3.583", "H 1.248 -0.402 2.663", "H -1.229 -1.228 0.510", "H -1.713 -2.734 0.389", "H 1.918 -1.379 0.852", "H 0.675 -2.111 1.384"], "saddle 2": ["O -1.301 -1.167 -0.776", "Al -1.089 0.233 0.290", "O -2.556 0.935 0.942", "O 0.234 0.021 1.458", "N -2.148 -2.137 2.000", "O 1.987 2.014 -0.962", "P 0.594 2.087 -1.722", "O 0.711 1.117 -2.973", "O 0.350 3.475 -2.185", "O -0.483 1.519 -0.788", "O 0.879 -1.398 -2.212", "O 2.425 -0.403 -0.084", "O 1.485 2.421 1.979", "H -1.599 -1.926 -0.250", "H -3.105 0.362 1.492", "H 0.077 -0.601 2.181", "H -2.182 -1.662 2.905", "H -3.102 -2.456 1.813", "H 2.230 1.082 -0.632", "H 0.793 0.137 -2.747", "H -1.589 -2.982 2.146", "H 0.016 -1.447 -1.695", "H 0.861 -2.111 -2.868", "H 1.677 -0.360 0.568", "H 2.053 -0.918 -0.832", "H 1.766 2.609 1.068", "H 1.016 1.557 1.884"], "the products' complex": ["O -0.244 -1.850 1.669", "Al -0.724 -0.143 1.602", "O -2.119 0.047 2.647", "O 0.591 0.977 1.979", "N 1.810 1.844 -0.331", "O -1.308 1.125 -2.412", "P -0.788 -0.023 -1.582", "O 0.696 -0.311 -1.744", "O -1.634 -1.316 -2.017", "O -1.130 0.210 -0.077", "O -1.208 -3.340 -0.346", "O -0.165 3.473 -1.671", "O 2.017 -1.941 0.016", "H -0.227 -2.284 2.533", "H -2.403 0.946 2.859", "H 1.012 0.926 2.848", "H 1.232 2.616 -0.718", "H 2.800 2.100 -0.321", "H 1.468 1.601 0.634", "H -0.633 2.642 -1.959", "H 1.324 -2.006 0.709", "H -0.475 -3.896 -0.650", "H -0.845 -2.841 0.438", "H -1.466 -2.112 -1.429", "H -0.790 3.920 -1.082", "H 1.636 1.009 -0.933", "H 1.575 -1.374 -0.662"]}, "run_times": ["search by a learned potential (OrbMol-v2) plus a model of solvation (27 atoms): 778 s on 32 vCPUs (Intel Xeon).", "convergence of saddles, with the descents to their ends, by B3LYP-D4 in C-PCM water, in PySCF, 5 runs (27 atoms): 562 to 881 s each on 8 vCPUs (AMD EPYC, Intel Xeon).", "relaxation of the lowest candidates by B3LYP-D4 in C-PCM water, in PySCF, 5 runs (14 to 27 atoms): 233 to 533 s each on 8 vCPUs (AMD EPYC, Intel Xeon).", "search by a learned potential (OrbMol-v2) plus a model of solvation, 5 runs (14 to 27 atoms): 142 to 1,568 s each on 16 vCPUs (AMD EPYC, Intel Xeon).", "vibrations by B3LYP-D4 in C-PCM water, in PySCF, 7 runs (27 atoms): 406 to 793 s each on 32 vCPUs (AMD EPYC, Intel Xeon).", "def2-TZVPD single points in PySCF, in four functionals in SMD water, and in ωB97M-V also in C-PCM and a vacuum, 9 runs (27 atoms): 607 to 825 s each on 8 vCPUs (AMD EPYC, Intel Xeon).", "search by a learned potential (OrbMol-v2) plus a model of solvation, 3 runs (4 to 10 atoms): 14 to 161 s each on 4 vCPUs (AMD EPYC).", "relaxation of the lowest candidates by B3LYP-D4 in C-PCM water, in PySCF, 5 runs (4 to 17 atoms): 19 to 276 s each on 4 vCPUs (AMD EPYC, Intel Xeon).", "vibrations by B3LYP-D4 in C-PCM water, in PySCF, 3 runs (4 to 10 atoms): 12 to 147 s each on 4 vCPUs (AMD EPYC).", "vibrations by B3LYP-D4 in C-PCM water, in PySCF, 3 runs (14 to 17 atoms): 172 to 213 s each on 16 vCPUs (AMD EPYC).", "def2-TZVPD single points in PySCF, in four functionals in SMD water, and in ωB97M-V also in C-PCM and a vacuum, 6 runs (4 to 17 atoms): 14 to 473 s each on 4 vCPUs (AMD EPYC, Intel Xeon)."]}